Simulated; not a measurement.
{"formula": "HoAsO4", "space_group": "I4_1/amd", "property": "Seebeck coefficient against doping and temperature", "of": {"carriers": "electrons"}, "method": {"name": "Boltzmann equation at a constant relaxation time, on HSE06's bands without spin–orbit coupling, as our own script fitted them to its levels and r²SCAN's", "program": "Our DFT code and BoltzTraP2 26.3.1", "known_error": "In our only tests with gaps over 1 eV in r²SCAN, on three oxides and TiCoSb, whose gaps reach 2.2 eV, it fell short of all 14 measured coefficients, typically by a third. Those tests were with spin–orbit coupling."}, "notes": ["BoltzTraP2 interpolated the bands from 128 k-points that symmetry leaves distinct, and misses further points near the edges by about 2 meV.", "Each mass is that of one parabolic band with as many electrons and the same conductivity or Seebeck coefficient.", "The values without an axis are for grains of all orientations side by side.", "While one sign of carrier conducts, the coefficient depends on how the relaxation time changes with energy, and not on its length. The second set of values has scattering in proportion to the density of states, which in doped crystals missed measurements by more, nearly always falling short, and sometimes had the wrong sign.", "The highest power factor is sought among the dopings of 10¹⁷ to 10²¹ per cm³ that give the coefficient the carriers' own sign, and leave the Fermi level within 0.5 eV of the gap.", "Doping only moves the Fermi level in the static crystal's bands, which is crude at 10²¹ per cm³. Phonon drag and polarons are left out, and whether the crystal can be so doped or so heated isn't calculated.", "The remaining notes are on the crystal's structure and ground state.", "Ho is calculated as trivalent, with its 4f electrons held in the core, so their moment and levels are left out. Its PAW file is pslibrary's, regenerated with an added f projector that was set by agreement with VASP.", "The gap in r²SCAN is usually too narrow, but the 4f levels that are left out, above all Pr's and Tb's, can really lie inside a wide gap, and make the real one narrower still."], "caution": "Some of these results are doubtful; see the notes after them.", "values": {"net_doping_per_cm3": [1e+18, 1e+19, 1e+20, 1e+21], "seebeck_coefficient_microvolt_per_K": {"300 K": [-388, -199, -62, null], "600 K": [-479, -284, -114, null], "900 K": [-533, -336, -155, null]}, "seebeck_coefficient_with_scattering_by_density_of_states_microvolt_per_K": {"300 K": [-338, -156, -38, null], "600 K": [-428, -235, -76, null], "900 K": [-480, -284, -109, null]}, "seebeck_coefficient_by_axis_microvolt_per_K": {"a": {"300 K": [-388, -199, -62, null], "600 K": [-478, -284, -114, null], "900 K": [-532, -336, -155, null]}, "c": {"300 K": [-388, -199, -62, null], "600 K": [-479, -284, -115, null], "900 K": [-534, -337, -156, null]}}, "conductivity_over_relaxation_time_1e18_per_ohm_m_s": {"300 K": [0.063, 0.62, 5.8, null], "600 K": [0.06, 0.6, 5.7, null], "900 K": [0.058, 0.58, 5.5, null]}, "conductivity_over_relaxation_time_by_axis_1e18_per_ohm_m_s": {"a": {"300 K": [0.06, 0.59, 5.6, null], "600 K": [0.058, 0.57, 5.5, null], "900 K": [0.055, 0.55, 5.3, null]}, "c": {"300 K": [0.068, 0.67, 6.3, null], "600 K": [0.065, 0.65, 6.2, null], "900 K": [0.063, 0.63, 6.1, null]}}, "fermi_level_above_the_conduction_band_bottom_eV": {"300 K": [-0.05, 0.02, 0.17, null], "600 K": [-0.16, -0.03, 0.15, null], "900 K": [-0.29, -0.1, 0.13, null]}, "conductivity_mass_in_electron_masses": {"300 K": [0.45, 0.45, 0.48, null], "600 K": [0.47, 0.47, 0.49, null], "900 K": [0.49, 0.49, 0.51, null]}, "seebeck_mass_in_electron_masses": {"300 K": [0.44, 0.44, 0.45, null], "600 K": [0.45, 0.45, 0.46, null], "900 K": [0.45, 0.45, 0.46, null]}, "highest_power_factor_over_relaxation_time_1e10_W_per_m_K2_s": {"300 K": 2.7, "600 K": 7.5, "900 K": 13}, "doping_at_that_power_factor_per_cm3": {"300 K": 3e+19, "600 K": 7e+19, "900 K": 1e+20}, "seebeck_coefficient_at_that_power_factor_microvolt_per_K": {"300 K": -131, "600 K": -136, "900 K": -137}, "gap_of_these_bands_eV": 6.07}, "structure": {"origin_choice": 2, "cell": {"a": 7.027, "c": 6.264}, "sites": [["Ho", "4a", 0, 0.75, 0.125], ["As", "4b", 0, 0.25, 0.375], ["O", "16h", 0, 0.068, 0.1995]], "relaxed_in": "r²SCAN", "starting_structure": "a calculated one from the Materials Project"}, "ground_state": {"method": "r²SCAN", "program": "our DFT code", "energy_above_hull_meV_per_atom": 0, "magnetic_order_without_4f_moments": "none"}, "notes_on_the_results": {"notes": ["The bands are r²SCAN's, corrected by a fit to HSE06's own levels at 57 k-points. Near the edges the fit misses a point that is left out of it by about 4 meV, on average.", "The bands have a gap of 6.07 eV, against a gap of 4.82 eV in r²SCAN. The 4f electrons of Ho are held in the core. That leaves out their moments, which would scatter the carriers, and their levels, which may lie in the gap and trap them.", "Within 0.3 eV of their bottom, the conduction bands have minima at Γ (one valley).", "These bands leave out spin–orbit coupling, which our DFT code can't give with the PAW files that we made to hold 4f in the core. It would change the coefficient wherever it splits or moves a band's edge. In VASP's r²SCAN, the bands have a gap of 4.75 eV with it, and a gap of 4.75 eV without.", "A null Seebeck coefficient at one doping is where the Fermi level would lie over 0.5 eV beyond the gap, which wasn't calculated.", "The remaining notes are on the crystal's structure and ground state.", "Only estimates put some other structures of this formula higher, so one may still be lower. They rest partly on a stored DFT result in our DFT code's r²SCAN+rVV10, shifted by a fit to the scale of our DFT code's r²SCAN, and partly on a structure that a learned potential relaxed, and DFT didn't."]}, "run_times": {"this_property": ["Our DFT code, r²SCAN single point with band energies, 5 runs (12 atoms, 4×4×4 k-mesh): from 5 s (bands at 16 k-points) to 30 s (bands at 96 k-points) on 4 vCPUs, summing to 59 s.", "Gaussian-process model of a hybrid's correction to the bands, 3 runs: 1 s each on 4 vCPUs (AMD EPYC), summing to 3 s.", "Our DFT code, HSE06 single point with band energies, 2 runs (12 atoms, 32 k-points, light settings): 1.8 min (bands at 20 k-points) and 2.2 min (bands at 28 k-points) on 16 vCPUs (Intel Xeon).", "BoltzTraP2, band interpolation and Boltzmann transport (12 atoms, 11 bands, 128 irreducible k-points): 4 s on 4 vCPUs (AMD EPYC).", "BoltzTraP2, band interpolation and search for valleys (12 atoms, 11 bands, 128 irreducible k-points): 2 s on 4 vCPUs (AMD EPYC).", "Together these used 70 vCPU-minutes."]}}